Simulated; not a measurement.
{"material": "amorphous Hf₄₄Zr₃₂Al₁₆Ta₈ oxide", "nominal_atomic_percent": {"Al": 5.41, "Hf": 14.86, "O": 66.22, "Ta": 2.7, "Zr": 10.81}, "how_its_cells_were_made": "The learned potential PET-MAD-S 1.6 cooled 6 melts of about 100 atoms (starting temperature 4100 to 4400 K) at 90 to 280 K/ps, with its pressure corrected to DFT's, to 45% of their starting temperature, and then to 300 K in a few ps. VASP, in r²SCAN+rVV10 without spin, then relaxed each glass's atoms and volume at 0 K. Springs kept the hot anions from pairing. So fast a quench leaves more disorder than a real glass has, and the composition may really crystallise or unmix.", "cell": "Number 6 of 6. One cell's values scatter about the glass's.", "atoms_in_the_cell": {"Al": 5, "Hf": 15, "O": 65, "Ta": 3, "Zr": 10}, "structure": {"method": "A learned potential's quench, last relaxed in r²SCAN+rVV10 by our DFT code.", "cubic_cell_side_angstrom": 10.586, "positions_angstrom": {"Al": [[0.57, 7.6, 6.11], [8.73, 7.56, 8.46], [6.77, 2.66, 6.86], [9.68, 6.49, 0.63], [3.98, 9.23, 0.12]], "Hf": [[2.97, 3.75, 2.49], [9.28, 5.16, 6.23], [0.91, 2.99, 7.47], [1.83, 5.14, 5.0], [6.94, 3.6, 4.15], [6.4, 6.54, 6.73], [9.04, 0.57, 8.6], [4.66, 6.91, 3.0], [7.28, 8.88, 0.65], [2.55, 9.84, 2.59], [3.66, 1.84, 5.58], [7.74, 7.04, 3.55], [8.28, 1.4, 1.26], [5.83, 9.66, 8.41], [3.98, 3.93, 8.11]], "O": [[1.22, 2.87, 9.53], [5.97, 10.49, 6.56], [2.82, 2.18, 7.73], [3.08, 5.7, 3.36], [6.36, 5.38, 3.34], [4.12, 2.87, 9.94], [2.99, 8.03, 9.55], [3.63, 7.87, 1.41], [1.79, 4.76, 1.06], [7.13, 8.09, 7.84], [1.49, 8.46, 7.56], [0.07, 6.23, 5.02], [4.69, 8.22, 7.22], [1.05, 3.75, 3.19], [3.11, 3.5, 4.56], [8.46, 7.4, 10.27], [4.67, 5.6, 7.07], [6.43, 7.84, 2.18], [9.56, 4.77, 0.14], [9.78, 4.03, 7.96], [7.68, 2.27, 8.29], [1.5, 1.66, 5.52], [0.95, 8.51, 2.65], [7.25, 2.1, 2.83], [0.67, 7.13, 0.06], [2.1, 9.98, 0.44], [7.58, 1.85, 5.54], [0.94, 0.4, 3.17], [9.15, 6.81, 2.25], [6.73, 0.09, 1.41], [2.32, 6.96, 5.83], [4.22, 10.42, 1.52], [3.67, 0.49, 3.95], [5.34, 2.33, 4.46], [2.15, 2.16, 1.23], [8.91, 3.9, 4.34], [4.74, 2.78, 1.89], [6.17, 10.12, 4.14], [3.21, 10.41, 6.34], [7.2, 3.19, 0.48], [8.49, 8.9, 4.15], [0.3, 3.85, 5.71], [7.99, 6.53, 5.46], [9.83, 2.29, 2.15], [5.95, 4.45, 9.22], [9.19, 9.99, 1.59], [3.22, 5.54, 9.26], [1.3, 0.21, 8.76], [3.59, 8.5, 3.79], [5.06, 2.65, 6.99], [9.71, 9.19, 8.94], [7.07, 4.3, 6.2], [5.66, 7.43, 4.86], [7.4, 10.33, 9.53], [8.5, 10.13, 6.86], [10.31, 1.36, 7.21], [9.97, 6.95, 7.31], [9.33, 0.63, 4.29], [0.38, 9.19, 5.3], [4.49, 5.32, 1.2], [4.21, 10.53, 9.36], [2.28, 4.64, 7.05], [7.94, 5.77, 8.09], [5.61, 8.55, 10.22], [9.43, 1.88, 10.19]], "Ta": [[10.17, 9.61, 3.25], [7.76, 10.57, 5.26], [5.41, 3.84, 0.37]], "Zr": [[3.16, 6.96, 7.68], [10.46, 2.45, 4.17], [2.65, 6.41, 0.36], [0.4, 3.25, 0.76], [5.42, 0.96, 2.79], [2.65, 1.3, 9.93], [4.64, 9.3, 5.32], [1.05, 8.93, 9.56], [8.2, 4.06, 9.26], [1.23, 10.5, 6.63]]}}, "density": {"method": "The volume that VASP's r²SCAN+rVV10 gave after the learned potential's quench.", "known_error": "It was 4% from the measured density (root mean square) in 45 oxide glasses and dense films.", "g_per_cm3": 7.43}, "thermal_conductivity": {"method": "Calculated by the harmonic theory of Allen and Feldman, in r²SCAN+rVV10 without spin, by our plane-wave PAW DFT code. That relaxed the cell's atoms again at its volume, to 0.003 eV/Å, and found its force constants by perturbation theory, at 500 eV and Γ. They were interpolated to 4×4×4 wavevectors, with the long-ranged forces of the Born charges. A mode's diffusivity sums its couplings to the others by the heat flux, and we gave that sum's delta function a Gaussian's standard deviation of 1.2 meV, which is four spacings of the lower half of the modes. The modes have Bose–Einstein statistics, and the structure is frozen at every temperature. Anharmonicity, the long free paths of sound waves, any electrons' heat and a film's interfaces are left out.", "known_error": "It usually reads low, and it failed its check on films. For about 55 bulk oxide glasses at room temperature, it gave a median 0.8 of the measured value, and 0.65 to 1.1 for eight in ten. About a quarter of those were measured as diffusivities, which we multiplied by our own heat capacities. For 19 oxide and nitride films the median was 0.8 too, but that range was 0.5 to 1.6, and it predicted the changes between one laboratory's films no better than assuming none. In–Zn and In–Ga–Zn oxides read 0.45 to 0.75, and no oxide of Hf or Zr could be checked. Other temperatures are nearly unchecked, and the cold values can be much lower still, as Si₃N₄'s was at 100 K.", "at_300_k_w_per_m_k": 0.879, "along_x_y_and_z_at_300_k_w_per_m_k": [0.917, 0.859, 0.861], "by_temperature_w_per_m_k": {"100 K": 0.404, "150 K": 0.581, "200 K": 0.714, "250 K": 0.81, "300 K": 0.879, "400 K": 0.966, "500 K": 1.01, "600 K": 1.04}}, "dielectric_response": {"method": "Perturbation theory in r²SCAN+rVV10 by our DFT code, on a shifted 2×2×2 mesh, with the ions' part from the harmonic modes at Γ. One soft mode can dominate that part in a cell.", "known_error": "These weren't themselves checked against measurements. In 356 oxide cells both constants were a median 2% above those of a method in VASP, whose static constant erred by about 25% against measured oxides. That one was 1.6 to 1.8 times too high for five of nine films with much La or Zr, and only 0.4 to 0.6 of the four highest measured constants, those of Nb₂O₅, SrTa₂O₆, LaLuO₃ and a bismuth borate.", "electronic_dielectric_constant": 4.32, "static_dielectric_constant": 19.2, "mean_born_charges_e": {"Al": 3.05, "Hf": 5.1, "O": -2.45, "Ta": 5.58, "Zr": 5.07}}, "notes_on_the_results": {"remarks": ["1 of the 6 melts showed Bragg peaks at first, and ended amorphous only when cooled again, faster."]}, "run_times": ["r²SCAN+rVV10 relaxation, perturbation theory with a field and Allen–Feldman sums in our DFT code (98 atoms): 638 s on 16 vCPUs (AMD EPYC)."]}